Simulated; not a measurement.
{"formula": "Ni9GaSn2", "space_group": "P4/mmm", "property": "magnetocrystalline anisotropy and orbital moments", "method": {"name": "r²SCAN with spin–orbit coupling, in the projected form, by second variation, summed by tetrahedra, without the spins' canting", "program": "dft", "known_error": "On 20 ferromagnetic metals in our tests, given their measured structures and orders, it had the measured easy direction for 16 and the anisotropy constant within a factor of two for 10, but another order can reverse its sign. r²SCAN has no unique form for spins that can tilt. On 60 random magnets with small cells, in the DFT code but with smearing, older PAW data and coarser k-meshes, the spin–orbit part in its multicollinear form, which we trust less, differed from the projected form's by a median of 21%, and had the other sign for 6."}, "notes": ["The anisotropy is for 0 K, and includes the dipolar energy. We haven't tested the orbital moments against measurements.", "The remaining notes are on the crystal's structure and ground state.", "r²SCAN can give a metal moments that are too large, or that the real one lacks, and can choose the wrong order."], "caution": "The crystal's structure or ground state is in some doubt; see the notes after the results.", "structure": {"cell": {"a": 3.653, "c": 10.851}, "sites": [["Ni", "1a", 0, 0, 0], ["Ni", "2e", 0, 0.5, 0.5], ["Ni", "2g", 0, 0, 0.3288], ["Ni", "4i", 0, 0.5, 0.1551], ["Ga", "1c", 0.5, 0.5, 0], ["Sn", "2h", 0.5, 0.5, 0.3279]], "relaxed_in": "r²SCAN", "starting_structure": "a calculated one from the Alexandria database"}, "values": {"anisotropy_constant_MJ_per_m3": 0.096, "anisotropy_energy_meV_per_magnetic_atom": 0.017, "easy_axis": "c", "direction_is_clear_of_the_k_point_error": false, "orbital_moments_μB": {"spins along c": {"Ni1": 0.025, "Ni3": 0.0, "Ni4": 0.02}, "spins along a": {"Ni1": 0.037, "Ni3": 0.005, "Ni4": 0.017}}}, "ground_state": {"method": "r²SCAN", "program": "dft", "energy_above_hull_meV_per_atom": 9, "magnetic_order": "antiferromagnetic", "kind_of_order_is_decided_in_this_method": false}, "notes_on_the_results": {"notes": ["In the calculated order, spins are parallel out to 7.31 Å, and opposed in all of the Ni4–Ni4 pairs at 7.49 Å and in none of the Ni1–Ni4 pairs at 7.72 Å. An element's sites are numbered as they come in the structure. The real crystal's pattern can be another.", "Spin–orbit coupling is added to the collinear state by second variation. In r²SCAN the spin moments within atomic spheres are Ni1 ±0.52, Ni3 ±0.05, Ni4 ±0.28 μB.", "The easy axis comes out as c. Spins at right angles to it, along a, cost 0.0173 meV per magnetic atom more, so K = 0.096 MJ/m³, to within about 0.048 from the k-points and how they are summed. K is too near its error, so which direction is easier isn't settled.", "In meV per magnetic atom, the energy along a less that along c is made of +0.0014 from spin–orbit coupling in second variation with smearing, +0.0174 from removing the smearing and −0.0016 from the dipolar fields between the atoms (without a sample's shape). Half the change in each element's spin–orbit energy is Ni +0.0003, Ga +0.0000, Sn +0.0031. That splits what two elements cause together equally between them, and would add up to the first part if second order were exact. Here the shares add up to +0.0034, which is far from it, so they are at best a rough guide to which element causes the anisotropy.", "Orbital moments are means over a site's atoms, projected on orthogonalised (Löwdin) atomic orbitals, in second variation, and positive where parallel to the atom's spin.", "The dipolar part is summed over the spin density of the run without spin–orbit coupling. It leaves out each atom's field on itself, taking an atom to be all the points that lie nearest to it.", "In its projected form, r²SCAN sees the spin density only along the direction that is being tested, so a tilt of the spins away from that direction has no exchange field. Symmetry lets the spins cant when they lie along some of these directions. The projected form leaves out the energy of that canting, which can exceed the whole anisotropy, and reverse its sign.", "By the DFT code's own check, second variation's spin–orbit part may be off even in sign, through terms of higher order in the coupling or too coarse a k-mesh.", "The finest k-mesh has 1,296 points. The directions' energies are summed on it by tetrahedra, which have no smearing but converge more slowly with the k-mesh. The density, the spin and orbital moments and the elements' shares have a Gaussian smearing of 0.1 eV. The PAW data and the cutoff, of 528 eV, are the defaults of the DFT code.", "The remaining notes are on the crystal's structure and ground state.", "The magnetic order is undecided, since the lowest states are too close to rank with confidence."]}, "run_times": {"this_property": ["r²SCAN single point (24 atoms, 162 k-points, spin-polarised): 71 s on 8 vCPUs (Intel Xeon).", "NumPy and SciPy, dipolar sum over the spin density: 20 s on 8 vCPUs (Intel Xeon).", "r²SCAN single point with force-theorem magnetic anisotropy, continued from the converged state, 2 runs (24 atoms, 162 k-points, spin-polarised): 4.4 min and 14 min (1,296-point k-mesh for the non-self-consistent bands) on 8 vCPUs (Intel Xeon).", "Together these used 2.7 vCPU-hours."]}}